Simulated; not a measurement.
{"formula": "C16H18Cl2N4", "space_group": "P-1", "property": "effective masses", "method": {"name": "r²SCAN+rVV10 without spin–orbit coupling or phonons, as the bare bands' conductivity masses, averaged over each edge's carriers at 300 K", "program": "The DFT code and BoltzTraP2 26.3.1"}, "notes": ["A carrier's mass is the harmonic mean over directions.", "The distance to the next band is the least at one k-point, among the states within 0.1 eV of the edge.", "A density-of-states mass gives the effective density of states at 300 K, and can lie under the conductivity mass where a band isn't parabolic.", "Values are capped at 50 mₑ. A heavier mass is only rough, and the interpolation's noise can make it far too light.", "Coordinates of k are in the reciprocal axes of the conventional cell.", "The remaining notes are on the crystal's structure and ground state.", "In a crystal of molecules, the gap in r²SCAN+rVV10 was typically 35 to 45% narrower than by G₀W₀ in our tests."], "caution": "Some of these results are doubtful; see the notes after them.", "values": {"electron_mass_mₑ": 2.1, "electron_masses_by_direction_mₑ": {"at 15° from the normal to the bc plane": 1.1, "at 15° from b": 2.0, "normal to the ab plane": "over 50"}, "electron_density_of_states_mass_mₑ": 3.3, "effective_density_of_conduction_states_at_300_K_per_cm3": 1.5e+20, "conduction_bottom_at": "zone-boundary point k = (0.5, 0, 0.5)", "distance_to_the_next_conduction_band_eV": 0.01, "hole_mass_mₑ": 16, "hole_masses_by_direction_mₑ": {"at 9° from the normal to the bc plane": 9.1, "at 9° from b": 12, "normal to the ab plane": "over 50"}, "hole_density_of_states_mass_mₑ": 14, "effective_density_of_valence_states_at_300_K_per_cm3": 1.3e+21, "valence_top_at": "near k = (0.14, 0.3, 0.43)", "distance_to_the_next_valence_band_eV": 0.29}, "structure": {"cell": {"a": 5.711, "b": 6.075, "c": 11.958, "alpha": 78.42, "beta": 85.33, "gamma": 68.93}, "sites": [["C", "2i", 0.0184, 0.2127, 0.1856], ["C", "2i", 0.2046, 0.7987, 0.9757], ["C", "2i", 0.2229, 0.9575, 0.0547], ["C", "2i", 0.2133, 0.6626, 0.7509], ["C", "2i", 0.2603, 0.43, 0.7349], ["C", "2i", 0.3849, 0.7718, 0.7033], ["C", "2i", 0.3819, 0.5851, 0.3655], ["C", "2i", 0.4077, 0.3529, 0.3563], ["H", "2i", 0.1575, 0.6459, 0.026], ["H", "2i", 0.091, 0.3499, 0.1364], ["H", "2i", 0.1649, 0.0954, 0.2465], ["H", "2i", 0.1342, 0.3346, 0.7708], ["H", "2i", 0.364, 0.8537, 0.1197], ["H", "2i", 0.2845, 0.1011, 0.0041], ["H", "2i", 0.2717, 0.2736, 0.3951], ["H", "2i", 0.3869, 0.7251, 0.9345], ["H", "2i", 0.3587, 0.9533, 0.7121], ["N", "2i", 0.0162, 0.9364, 0.8887], ["N", "2i", 0.4595, 0.3069, 0.6774], ["Cl", "2i", 0.1205, 0.7531, 0.4368]], "relaxed_in": "r²SCAN+rVV10", "starting_structure": "a measured one from the Crystallography Open Database"}, "ground_state": {"method": "r²SCAN+rVV10", "program": "dft", "energy_above_hull_meV_per_atom": 263, "magnetic_order": "none"}, "notes_on_the_results": {"notes": ["Electrons, whose edge lies at the zone-boundary point k = (0.5, 0, 0.5): 1.10 mₑ at 15° from the normal to the bc plane, 1.97 at 15° from b and 200 normal to the ab plane, with a harmonic mean of 2.12. Their density-of-states mass, with all bands and valleys, is 3.27 mₑ. At the edge's own wavevector, the next band lies 0.03 eV higher. Among the states within 0.1 eV of the edge, that vertical distance falls to about 0.01 eV.", "Holes, whose edge lies at a point near k = (0.14, 0.3, 0.43): 9.09 mₑ at 9° from the normal to the bc plane, 12.5 at 9° from b and 2500 normal to the ab plane, with a harmonic mean of 15.7. Their density-of-states mass, with all bands and valleys, is 13.6 mₑ. At the edge's own wavevector, the next band lies 0.44 eV lower. Among the states within 0.1 eV of the edge, that vertical distance falls to about 0.29 eV.", "The remaining notes are on the crystal's structure and ground state.", "Its volume ends 8% smaller than in the measured structure from which it began. The calculation leaves out thermal and zero-point expansion."], "on_the_method": {"known_error": "We have no test on crystals of molecules or on bands as narrow as its holes', whose masses depend strongly on the functional, and whose real carriers often hop as small polarons."}}, "run_times": {"this_property": ["r²SCAN+rVV10 single point with band energies, 6 runs (40 atoms, 24 k-points): from 5 s (bands at 1 k-point) to 23 s (bands at 320 k-points) on 16 vCPUs, summing to 88 s.", "BoltzTraP2, band interpolation and Boltzmann transport (40 atoms, 4 bands, 599 irreducible k-points): 6 s on 4 vCPUs (AMD EPYC).", "Together these used 24 vCPU-minutes."]}}